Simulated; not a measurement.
{"formula": "Rb2KU2O7", "space_group": "Cmcm", "property": "magnetic ordering temperature, exchange couplings and magnons", "method": {"name": "r²SCAN linear response, with a classical Monte Carlo", "program": "The DFT code and UppASD 6.0.2", "known_error": "Our tests had too few crystals with such spins to give its error."}, "notes": ["These values belong to the calculated collinear order, which may well not be the real one, and another order would have others.", "The spins are turned slightly, with all the electrons free to relax, and the energy is mapped on E = −Σ J e·e over pairs of unit vectors, so a positive J favours parallel spins.", "The response is on a k-mesh of 100 points, with 252 empty bands and a smearing of 0.05 eV.", "The response leaves out the U with which the crystal was relaxed.", "The Curie–Weiss temperature is much rougher than an ordering temperature, and can have the wrong sign where couplings compete.", "With the same couplings, quantum spins S would have mean-field and Curie–Weiss temperatures (S + 1)/S times as large as these classical ones.", "An element's sites are numbered as they come in the structure.", "The remaining notes are on the crystal's structure and ground state.", "The ground state's moments on uranium are the spins alone, without the orbital moments that spin–orbit coupling brings. The real moments on uranium, and their order, may be quite different, or they may vanish.", "In our tests on UO₂, CeO₂ and CeF₃, the gap in r²SCAN+U was about 1 to 3 eV too narrow (against the measured gaps in Chen and Kaltsoyannis, J. Phys. Chem. C 126, 11426, 2022; Lukens et al., Chemical Science, 2023; and Itoh et al., Journal of Luminescence, 2009).", "With spin–orbit coupling a gap in r²SCAN+U is usually too narrow, so it needn't be nearer the real one than the gap without.", "r²SCAN+U can choose the wrong magnetic order, or give one to a crystal that really has none.", "With a U, an order of the f orbitals can distort a crystal far more than it really does."], "caution": "Some of these results are doubtful; see the notes after them.", "structure": {"cell": {"a": 6.122, "b": 22.655, "c": 6.122}, "sites": [["Rb", "4c", 0, 0.0587, 0.25], ["Rb", "4c", 0, 0.4415, 0.25], ["K", "4c", 0, 0.25, 0.25], ["U", "4c", 0, 0.6548, 0.25], ["U", "4c", 0, 0.8438, 0.25], ["O", "4c", 0, 0.5678, 0.25], ["O", "4c", 0, 0.752, 0.25], ["O", "4c", 0, 0.9299, 0.25], ["O", "16h", 0.2456, 0.1579, 0.5041]], "relaxed_in": "r²SCAN+U (U = 1 eV on uranium)", "starting_structure": "a calculated one from the Alexandria database"}, "values": {"curie_temperature_K": null}, "ground_state": {"method": "r²SCAN+U", "program": "dft", "energy_above_hull_meV_per_atom": 27, "magnetic_order": "ferromagnetic"}, "notes_on_the_results": {"notes": ["Because of the f moments of U, none of the figures below is given as a value.", "In this calculation it is an insulator, with a gap of 0.39 eV. That is judged on a k-mesh, between whose points so narrow a gap may close. Its spins are U1 1.00 μB, with what they induce around them. Spin–orbit coupling is left out, and the functional describes the f moments of U badly, so what follows may be far from the truth.", "The chief couplings in meV, each with the first atom's number of such neighbours: U1–U1 0.00 (8 at 6.12 Å), +0.02 (4 at 8.66 Å).", "All of one atom's couplings add up to: U1 +0.07 meV. The model fades them out between 7 and 14 Å, and each sum is of the faded ones, though the chief couplings are given whole.", "Cooled in UppASD, the model ends in another collinear order, 0.02 meV per spin below this order. That gain is 39.7% of the cooled state's energy. In that state the U1–U1 pairs at 6.12 Å that are parallel in this order have a mean cosine of 0.00, and the U1–U1 pairs at 10.60 Å that are parallel in this order have a mean cosine of −1.00.", "In a classical Monte Carlo (UppASD) the cooled state orders at 0.37 K, against 0.46 K in mean field. That state isn't the collinear order that was calculated. Couplings from small turns may not hold so far from the calculated order, so they suggest only that turning some spins would lower it. The order's stiffness depends on distant couplings, which fade out of the model between 7 and 14 Å, so the Monte Carlo's figure is rough. The Curie–Weiss temperature is +0.28 K for these classical spins.", "In our tests this response put near neighbours' couplings up to about 4 meV too far in favour of the order that it started from. With couplings as weak as these, that can decide whether the order is stable, and raise its temperature and its magnons' energies and speeds.", "The remaining notes are on the crystal's structure and ground state.", "The crystal's structure is within 0.1 Å of space group I4/mmm.", "The crystal's relaxation began in space group I4/mmm with 12 atoms in the primitive cell, and didn't keep that symmetry."]}, "run_times": {"this_property": ["r²SCAN single point (24 atoms, 48 k-points, spin-polarised, light settings): 36 s on 16 vCPUs (Intel Xeon).", "r²SCAN single point with exchange couplings (24 atoms, 100 k-points, spin-polarised): 19 min on 16 vCPUs (Intel Xeon).", "UppASD, classical Heisenberg Monte Carlo temperature scan with the model's ground state (2 spins and 60 couplings per cell, supercells of some thousands of spins): 23 s on 16 vCPUs (AMD EPYC).", "Together these used 5.4 vCPU-hours."]}}